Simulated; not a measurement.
{"formula": "Ag2CdGeS4", "space_group": "Pna2_1", "property": "orbital make-up of the electronic states", "method": {"name": "r²SCAN, with Löwdin's projections of the states", "program": "our DFT code", "known_error": "In our tests on 61 crystals, our DFT code and VASP agreed within 0.05 eV on a centre and 1 point on a share nine times in ten, but another choice of orbitals often changes a share by 10 to 60% of itself, and typically moves a centre by 0.1 eV, or by 0.3 for an early metal's d and 0.7 for a metal's p."}, "notes": ["Our DFT code projects the states on free atoms' orbitals, made orthogonal by Löwdin's method, and our own script averages over energy, so counts and shares are approximate.", "A shell's centre is the mean energy of the middle 80% of its filled states, over all its element's atoms, and its marks are the means around their 10% and 90% points. Its count includes its share of the bonds, so a formally empty shell has one too.", "In our tests against measurement (in arXiv:1505.05245 and arXiv:2007.11150), r²SCAN put the d states of Zn and Cd 1.6 to 3.2 eV too high.", "Energies are from the valence-band top, and states are counted down to −12 eV, or −17 for Cd 4d, Ge 4s, Ge 4p and S 3p. A shell may have gaps between its marks, so its centre is a mean and needn't be a level. Weight in a distant band can pull a mark far out, and the centre too.", "The shares of the highest filled and the lowest empty state are means over any states that are degenerate with them. Those within 0.3 eV can differ, since a flatter band nearby can outweigh that state.", "The remaining notes are on the crystal's structure and ground state.", "r²SCAN puts Cu's and Ag's filled d levels too high, so such a compound's gap is typically 0.6 to 1.1 eV too narrow, and can close."], "caution": "Some of these results are doubtful; see the notes after them.", "structure": {"cell": {"a": 13.821, "b": 8.041, "c": 6.639}, "sites": [["Ag", "4a", 0.0758, 0.2413, 0], ["Ag", "4a", 0.1604, 0.9995, 0.482], ["Cd", "4a", 0.1583, 0.4877, 0.4908], ["Ge", "4a", 0.0902, 0.7424, 0.9971], ["S", "4a", 0.0606, 0.2417, 0.615], ["S", "4a", 0.092, 0.7455, 0.6621], ["S", "4a", 0.164, 0.5132, 0.1074], ["S", "4a", 0.1648, 0.973, 0.1041]], "relaxed_in": "r²SCAN", "starting_structure": "a calculated one from the Materials Project"}, "values": {"filled_shells": {"Ag 4d": {"electrons_per_atom": 9.8, "centre_eV": -2.82, "lower_mark_eV": -4.1, "upper_mark_eV": -1.0}, "Cd 4d": {"electrons_per_atom": 10.0, "centre_eV": -8.17, "lower_mark_eV": -8.5, "upper_mark_eV": -7.6}, "Ge 4s": {"electrons_per_atom": 1.2, "centre_eV": -10.43, "lower_mark_eV": -14.3, "upper_mark_eV": -6.5}, "Ge 4p": {"electrons_per_atom": 2.2, "centre_eV": null, "lower_mark_eV": null, "upper_mark_eV": -2.2}, "S 3p": {"electrons_per_atom": 4.8, "centre_eV": -2.87, "lower_mark_eV": -5.6, "upper_mark_eV": -0.5}}, "shares_within_0.3_eV_of_the_valence_band_top_percent": {"S 3p": 67, "Ag 4d": 29, "Cd 4d": 1, "Ge 4p": 1, "the rest": 3}, "shares_within_0.3_eV_of_the_conduction_band_bottom_percent": {"S 3p": 17, "Ge 4s": 13, "Ag 4d": 1, "the rest": 68}, "shares_of_the_highest_filled_state_percent": {"S 3p": 68, "Ag 4d": 28, "Cd 4d": 1, "the rest": 2}, "shares_of_the_lowest_empty_state_percent": {"Ge 4s": 13, "S 3p": 10, "Ag 4d": 1, "the rest": 76}}, "ground_state": {"method": "r²SCAN", "program": "our DFT code", "energy_above_hull_meV_per_atom": 0, "magnetic_order": "none"}, "notes_on_the_results": {"notes": ["Part of Ge 4p lies far down, among the s bands, which pull its lower mark down to −13.0 eV, and can pull its centre too, which comes out at −6.72 eV, so neither is given as a value.", "The rest of the states lies in shells that aren't named, such as most elements' outer s, or in no orbital, as between the atoms. At the conduction-band bottom it is so large that the named shells are a poor description. Most metals' empty p shells aren't projected on, so their neighbours' counts and shares take in part of that weight."]}, "run_times": {"this_property": ["Our DFT code, r²SCAN single point with density of states (32 atoms, 36 k-points, 252-point k-mesh for the density of states): 2.9 min on 16 vCPUs (AMD EPYC)."]}}